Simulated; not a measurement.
{"formula": "LiBa2AlSi2", "space_group": "Ibam", "property": "plasma frequency and Fermi velocity", "method": {"name": "r²SCAN", "program": "The DFT code and BoltzTraP2 26.3.1", "known_error": "In our tests on 28 metals, its plasma frequencies missed the measured ones by 13% in the median and were mostly too high, most of all in the magnets Fe and FeSn, at 1.7 and 2.6 times the measured."}, "notes": ["BoltzTraP2 interpolated the bands from 724 irreducible k-points. The sums over the Fermi surface are at 300 K, without spin–orbit coupling. The plasma frequency is Drude's, unscreened. All electrons are taken to have one mean free path λ, which isn't calculated. Correlations that make electrons heavier are left out."], "caution": "Some of these results are doubtful; see the notes after them.", "structure": {"cell": {"a": 6.514, "b": 15.207, "c": 6.445}, "sites": [["Li", "4a", 0, 0, 0.25], ["Ba", "8j", 0.2391, 0.1616, 0], ["Al", "4b", 0.5, 0, 0.25], ["Si", "8j", 0.2288, 0.4062, 0]], "relaxed_in": "r²SCAN", "starting_structure": "a calculated one from the Alexandria database"}, "values": {"plasma_frequency_eV": 0.99, "rms_fermi_velocity_1e5_m_per_s": 3.6, "resistivity_times_mean_free_path_1e-16_ohm_m2": 193, "lowest_plasma_frequency_eV": 0.57, "highest_plasma_frequency_eV": 1.18, "resistivity_times_mean_free_path_along_best_axis_1e-16_ohm_m2": 148, "resistivity_times_mean_free_path_along_worst_axis_1e-16_ohm_m2": 411}, "ground_state": {"method": "r²SCAN", "program": "dft", "energy_above_hull_meV_per_atom": 0, "magnetic_order": "none"}, "notes_on_the_results": {"notes": ["The plasma frequency is 1.18 eV along c, 1.10 along a and 0.57 along b, with a root mean square of 0.99. On their own k-mesh, these sums have 0.077 states per eV and atom at the Fermi level.", "The resistivity times λ is 148 × 10⁻¹⁶ Ω m² along c, 158 along a and 411 along b, with a harmonic mean of 193.", "In this method it has few carriers, whose number rests on a slight overlap of the bands, so these figures are only rough."]}, "run_times": {"this_property": ["r²SCAN single point with band energies, 7 runs (12 atoms, 147 k-points): from 11 s (bands at 50 k-points) to 47 s (bands at 724 k-points) on 16 vCPUs, summing to 2.4 min.", "BoltzTraP2, band interpolation and Boltzmann transport, 4 runs (12 atoms): from 2 s (3 bands, 50 irreducible k-points) to 6 s (5 bands, 724 irreducible k-points) on 4 vCPUs (AMD EPYC), summing to 14 s.", "Together these used 39 vCPU-minutes."]}}